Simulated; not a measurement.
{"series": "Loss of Br from SnBrₙ as a radical, in the gas", "what_changes": "the number of ligands, n", "about": "These values are gathered from the members' own records, and the series may have further members that aren't given here. A pair of members is compared in the methods that have both. The methods disagree on it if two put it in opposite orders, each by more than any stated margin, and it's otherwise too close to tell if one is within that margin. Signs are counted likewise. A percentage is null where the mean size is within the margin. Agreement between methods doesn't show that they're right.", "quantities": [{"quantity": "the reaction's enthalpy at 298 K, in kJ/mol", "methods_and_checks": ["Single points, in Gaussian bases, on PBE0-D3(BJ) structures, with shared vibrational and spin–orbit terms. CCSD(T) is in a triple-zeta basis, with MP2's correction to quadruple zeta. A member may never have been made. The check that follows covers only the members that are marked as within it. On 36 measured main-group bond enthalpies (nearly all to H, halogens or alkyls, and none of them to Ga or In), ωB97M-V is off by a mean of 10 kJ/mol (3.1%), and passes the marks that were set beforehand."], "members": [{"member": "SnBr4", "note": "It's within the check.", "ωB97M-V": 279.6, "PBE0-D3(BJ)": 282.1, "r²SCAN-D4": 279.7, "ωB97M(2)": 294.0, "CCSD(T)": 289.8}, {"member": "SnBr3", "note": "It's within the check.", "ωB97M-V": 134.1, "PBE0-D3(BJ)": 150.4, "r²SCAN-D4": 159.5, "ωB97M(2)": 137.0, "CCSD(T)": 128.9}, {"member": "SnBr2", "note": "It's within the check. SnBr has a degenerate ground state, whose spin–orbit lowering (about 14 kJ/mol to first order) is treated only roughly, and may be missed in part or wholly. Every method shares that error.", "ωB97M-V": 310.7, "PBE0-D3(BJ)": 323.6, "r²SCAN-D4": 328.3, "ωB97M(2)": 322.3, "CCSD(T)": 318.3}, {"member": "SnBr", "note": "It's within the check. SnBr has a degenerate ground state, whose spin–orbit lowering (about 14 kJ/mol to first order) is treated only roughly, and may be missed in part or wholly. Every method shares that error. Sn has a degenerate ground state, whose spin–orbit lowering (about 31 kJ/mol to first order) is treated only roughly, and may be missed in part or wholly. Every method shares that error.", "ωB97M-V": 303.9, "PBE0-D3(BJ)": 316.1, "r²SCAN-D4": 322.3, "ωB97M(2)": 311.0, "CCSD(T)": 305.6}], "agreement": {"margin": 4.0, "all methods": {"on_each_member's_sign": {"agree": 4, "disagree": 0}, "on_each_pair's_order": {"agree": 6, "disagree": 0}}, "PBE0-D3(BJ) against ωB97M-V": {"on_each_member's_sign": {"agree": 4, "disagree": 0}, "on_each_pair's_order": {"agree": 6, "disagree": 0}, "mean_difference": 11.0, "mean_absolute_difference_as_percent_of_the_mean_size": 4.3, "mean_absolute_difference_in_changes_between_members_as_percent_of_their_mean_size": 7.6}, "r²SCAN-D4 against ωB97M-V": {"on_each_member's_sign": {"agree": 4, "disagree": 0}, "on_each_pair's_order": {"agree": 6, "disagree": 0}, "mean_difference": 15.4, "mean_absolute_difference_as_percent_of_the_mean_size": 6.0, "mean_absolute_difference_in_changes_between_members_as_percent_of_their_mean_size": 13.8}, "ωB97M(2) against ωB97M-V": {"on_each_member's_sign": {"agree": 4, "disagree": 0}, "on_each_pair's_order": {"agree": 6, "disagree": 0}, "mean_difference": 9.0, "mean_absolute_difference_as_percent_of_the_mean_size": 3.5, "mean_absolute_difference_in_changes_between_members_as_percent_of_their_mean_size": 7.0}, "CCSD(T) against ωB97M-V": {"on_each_member's_sign": {"agree": 4, "disagree": 0}, "on_each_pair's_order": {"agree": 6, "disagree": 0}, "mean_difference": 3.58, "mean_absolute_difference_as_percent_of_the_mean_size": 2.4, "mean_absolute_difference_in_changes_between_members_as_percent_of_their_mean_size": 9.4}}}, {"quantity": "the length of the bond that breaks, in Å", "methods_and_checks": ["Relaxed in PBE0-D3(BJ), in the DFT code. On 33 measured gas-phase bond lengths, PBE0-D3(BJ) is off by a mean of 0.009 Å (0.5%), and passes the marks that were set beforehand."], "members": [{"member": "SnBr4", "PBE0-D3(BJ)": 2.445}, {"member": "SnBr3", "PBE0-D3(BJ)": 2.489}, {"member": "SnBr2", "PBE0-D3(BJ)": 2.515}, {"member": "SnBr", "PBE0-D3(BJ)": 2.514}]}]}